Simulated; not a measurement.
{"material": "R-3m PtTe(0001) on P6₃/mmc Nb₂GaC(0001)", "family": "joints between two conductors", "design": {"substrate": "Nb2GaC", "film": "PtTe", "fit": 1}, "method": "One abrupt interface between two stoichiometric slabs in vacuum, at 0 K, with the film strained to the substrate. Indices are on the axes of each space group's standard setting. Each crystal was relaxed beforehand in r²SCAN+rVV10 in VASP. The learned potential PET-MAD ranked its faces and endings, and with D3 chose the arrangement, and but for magnetic metals and some other magnets set the film's thinning and inner displacements and each slab's far face, which DFT holds as they are. r²SCAN+rVV10 in our DFT code (PAW, 480 eV, dipole correction) relaxed up to 6 Å on each side of the interface, and the same atoms of each slab alone, for up to three pairs of endings. The values are those of the pair with the highest work of separation less the cost of its two cuts, which is the potential's less what the bare slabs gain in DFT.", "check_against_measurements": {"summary": "The works were compared with published values for 30 pairs. The 6 pairs of solid elements, whose values rest on estimated surface energies, were 0.27 J/m² off (root mean square), but the 24 of a metal on a carbide, nitride or boride, mostly measured as liquid drops and then raised by 28% (the median by which the solid metals' calculated surface energies exceed their liquids' measured surface tensions), were 1.3 J/m² too high on average, and their differences hardly beat predicting none (1.15 against 1.26 J/m²). The work functions of 41 faces, nearly all of elements, were 0.31 eV off, and 0.11 eV too low on average. Works between other compounds, and the distance, are unchecked. About a fifth of the library was added after this comparison: most of its magnets, ordered alloys and semimetals, every crystal of over 24 atoms, and those with Pr, Nd or a noble gas.", "properties": {"work of separation": {"bar": "missed, with an error in a change of 1.18 J/m², against a bar of 0.45 and 1.44 for predicting no change", "least_change_taken_as_resolved": "1.45 J/m²"}, "contact potential": {"bar": "missed, with an error in a change of 0.41 eV, against a bar of 0.30 and 0.82 for predicting no change", "least_change_taken_as_resolved": "0.45 eV"}}}, "warnings": ["Nothing tests how far the two crystals would react in time, or whether this interface could be grown. Other faces, endings or oxygen contents can give very different values."], "substrate": {"formula": "Nb2GaC", "space_group": "P6_3/mmc", "lattice_lengths_A": [3.126, 3.126, 13.54], "face": "(0001)", "cells_in_the_ending": 1, "outer_planes_before_relaxing": "Nb, C at 1.2 Å, Nb at 2.5 Å", "on_the_relaxed_bare_face": "each element's outermost atom lies at a depth of 0.0 Å for Nb, 1.1 Å for C and 4.6 Å for Ga", "bare_work_function_eV": 4.78}, "film": {"formula": "PtTe", "space_group": "R-3m", "lattice_lengths_A": [3.96, 3.96, 20.328], "face": "(0001)", "cells_in_the_ending": 1, "outer_planes_before_relaxing": "Te, Pt at 1.2 Å, Pt at 2.7 Å", "on_the_relaxed_bare_face": "each element's outermost atom lies at a depth of 0.0 Å for Te and 1.1 Å for Pt", "note": "The lattice lengths are the unstrained crystal's, and the bare levels the strained film's.", "bare_work_function_eV": 4.87}, "fit": "4 cells of PtTe(0001) on 7 of Nb₂GaC(0001), with [11-20] along [5-4-10], in 59.2 Å² and 88 atoms; the film is strained by +4.4% and +4.4% in the plane and −5.1% along its normal", "values": {"work_of_separation_J_per_m2": 2.53, "shortest_distance_across_A": 2.69, "contact_potential_eV": 0.09}, "standard_errors": {}, "definitions": {"work_of_separation_J_per_m2": "The energy to part the interface into two relaxed slabs, with the film still strained.", "shortest_distance_across_A": "The shortest distance between an atom of the substrate and one of the film.", "contact_potential_eV": "The film's work function less the substrate's, on the bare faces that join."}, "search": ["the learned potential PET-MAD, with D3's dispersion, relaxed 32 placings of 2 pairs of endings, and has a work of separation of 2.74 J/m² for this one", "Nb₂GaC ends, before relaxing and in one cell of its face, in Nb, C at 1.2 Å, Nb at 2.5 Å", "PtTe ends, before relaxing and in one cell of its face, in Te, Pt at 1.2 Å, Pt at 2.7 Å"], "other_endings": [], "bonding": "shortest distance across 2.69 Å (Te–Nb, the film's atom first); contacts within 1.17 times their covalent radii and 0.7 Å of both atoms' shortest: Te–Nb 20.3 per nm² at 2.69–3.25 Å, Pt–Nb 1.7 per nm² at 3.42 Å", "structure": {"cell_A": [[-1.563, 8.122, 0.0], [-6.252, -5.415, 0.0], [0.0, 0.0, 38.4]], "symbols": "Ga Nb C Nb Ga Nb C Nb Ga Nb C Nb Ga Nb C Nb Ga Nb C Nb Ga Nb C Nb Ga Nb C Nb Ga Nb C Nb Ga Nb C Nb Ga Nb C Nb Ga Nb C Nb Ga Nb C Nb Ga Nb C Nb Ga Nb C Nb Te Pt Pt Te Te Pt Pt Te Te Pt Pt Te Te Pt Pt Te Te Pt Pt Te Te Pt Pt Te Te Pt Pt Te Te Pt Pt Te", "substrate_atoms": 56, "positions_from_the_learned_potential_A": [[-4.69, -0.91, 7.31], [-3.13, -1.81, 9.41], [-4.69, -2.71, 10.64], [-4.69, -0.9, 11.86], [-3.13, -1.8, 14.02], [-4.69, -0.87, 16.17], [-4.69, -2.71, 17.32], [-3.14, -1.82, 18.53], [-6.25, 1.8, 7.31], [-4.69, 0.9, 9.41], [-6.26, -0.0, 10.64], [-6.25, 1.8, 11.86], [-4.69, 0.9, 14.02], [-6.25, 1.79, 16.2], [-6.29, 0.02, 17.43], [-4.68, 0.87, 18.64], [-3.12, 1.8, 7.31], [-1.57, 0.9, 9.41], [-3.13, -0.0, 10.64], [-3.13, 1.8, 11.86], [-1.56, 0.9, 14.02], [-3.13, 1.81, 16.17], [-3.12, 0.04, 17.43], [-1.54, 0.92, 18.64], [-4.69, 4.51, 7.31], [-3.13, 3.61, 9.41], [-4.69, 2.71, 10.64], [-4.69, 4.51, 11.86], [-3.13, 3.61, 14.02], [-4.66, 4.5, 16.17], [-4.66, 2.68, 17.43], [-3.15, 3.62, 18.65], [-6.25, -3.61, 7.31], [-6.25, 3.61, 9.41], [-0.0, -0.0, 10.64], [-6.25, -3.61, 11.86], [-6.25, 3.61, 14.02], [-6.27, -3.62, 16.17], [-1.56, 8.08, 17.43], [-6.26, 3.62, 18.53], [-1.56, 4.51, 7.31], [-6.25, -1.81, 9.41], [-1.57, 2.71, 10.64], [-1.57, 4.51, 11.86], [-6.25, -1.8, 14.02], [-1.58, 4.52, 16.2], [-1.6, 2.7, 17.43], [-6.23, -1.81, 18.52], [-1.56, -0.91, 7.31], [-1.57, 6.32, 9.41], [-3.13, 5.41, 10.64], [-1.57, -0.9, 11.86], [-1.56, 6.32, 14.02], [-1.55, -0.89, 16.2], [-3.09, 5.44, 17.43], [-1.56, 6.32, 18.78], [-1.56, 6.34, 31.09], [-3.91, 5.88, 29.98], [-2.34, 4.08, 28.56], [-4.69, 3.63, 27.41], [-3.92, 5.89, 24.74], [-2.36, 4.06, 23.6], [-1.57, 6.33, 22.17], [-3.86, 5.78, 21.02], [-0.78, 2.27, 31.09], [-3.13, 1.82, 29.98], [-1.56, 0.02, 28.56], [-3.9, -0.43, 27.41], [-3.14, 1.81, 24.76], [-1.58, 0.02, 23.6], [-0.8, 2.28, 22.2], [-3.13, 1.81, 20.9], [-4.69, 3.63, 31.09], [-7.03, 3.18, 29.98], [-5.47, 1.37, 28.56], [-1.56, 6.34, 27.41], [-7.02, 3.16, 24.74], [-5.47, 1.36, 23.6], [-4.7, 3.6, 22.2], [-7.15, 3.17, 21.02], [-3.91, -0.43, 31.09], [-6.25, -0.88, 29.98], [-4.69, -2.69, 28.56], [-0.78, 2.28, 27.41], [-6.27, -0.91, 24.74], [-4.7, -2.7, 23.57], [-3.89, -0.43, 22.19], [-6.2, -0.8, 21.01]], "relaxed_positions_A": [[-4.69, -0.91, 7.31], [-3.13, -1.81, 9.41], [-4.69, -2.71, 10.64], [-4.69, -0.9, 11.86], [-3.13, -1.8, 14.02], [-4.69, -0.89, 16.18], [-4.69, -2.71, 17.37], [-3.13, -1.78, 18.55], [-6.25, 1.8, 7.31], [-4.69, 0.9, 9.41], [-6.26, -0.0, 10.64], [-6.25, 1.8, 11.86], [-4.69, 0.9, 14.02], [-6.25, 1.78, 16.2], [-6.28, -0.0, 17.44], [-4.69, 0.89, 18.62], [-3.12, 1.8, 7.31], [-1.57, 0.9, 9.41], [-3.13, -0.0, 10.64], [-3.13, 1.8, 11.86], [-1.56, 0.9, 14.02], [-3.12, 1.79, 16.18], [-3.11, 0.03, 17.42], [-1.54, 0.93, 18.63], [-4.69, 4.51, 7.31], [-3.13, 3.61, 9.41], [-4.69, 2.71, 10.64], [-4.69, 4.51, 11.86], [-3.13, 3.61, 14.02], [-4.67, 4.5, 16.17], [-4.68, 2.68, 17.42], [-3.16, 3.63, 18.61], [-6.25, -3.61, 7.31], [-6.25, 3.61, 9.41], [-0.0, -0.0, 10.64], [-6.25, -3.61, 11.86], [-6.25, 3.61, 14.02], [-6.26, -3.63, 16.18], [-1.55, 8.1, 17.45], [-6.24, 3.62, 18.55], [-1.56, 4.51, 7.31], [-6.25, -1.81, 9.41], [-1.57, 2.71, 10.64], [-1.57, 4.51, 11.86], [-6.25, -1.8, 14.02], [-1.58, 4.51, 16.21], [-1.59, 2.7, 17.43], [-6.25, -1.81, 18.55], [-1.56, -0.91, 7.31], [-1.57, 6.32, 9.41], [-3.13, 5.41, 10.64], [-1.57, -0.9, 11.86], [-1.56, 6.32, 14.02], [-1.54, -0.91, 16.21], [-3.11, 5.44, 17.45], [-1.55, 6.32, 18.79], [-1.57, 6.27, 31.14], [-3.91, 5.81, 30.03], [-2.35, 4.01, 28.6], [-4.69, 3.56, 27.45], [-3.93, 5.94, 24.76], [-2.37, 4.07, 23.62], [-1.56, 6.33, 22.22], [-3.8, 5.7, 21.02], [-0.79, 2.2, 31.14], [-3.13, 1.75, 30.03], [-1.57, -0.05, 28.6], [-3.91, -0.5, 27.45], [-3.13, 1.82, 24.78], [-1.56, 0.02, 23.62], [-0.81, 2.29, 22.23], [-3.12, 1.82, 20.91], [-4.69, 3.56, 31.14], [-7.04, 3.11, 30.03], [-5.47, 1.3, 28.6], [-1.56, 6.27, 27.45], [-6.99, 3.16, 24.76], [-5.46, 1.35, 23.62], [-4.71, 3.59, 22.24], [-7.21, 3.18, 21.03], [-3.91, -0.5, 31.14], [-6.26, -0.95, 30.03], [-4.69, -2.76, 28.6], [-0.78, 2.21, 27.45], [-6.29, -0.93, 24.76], [-4.69, -2.7, 23.6], [-3.86, -0.43, 22.2], [-6.16, -0.73, 21.02]], "largest_force_eV_per_A": 0.074}, "run_times": ["structure search with the learned potential PET-MAD and D3 (88 atoms): 125 s on 16 vCPUs (AMD EPYC).", "r²SCAN+rVV10 relaxation of a slab in our DFT code, 3 runs (32 to 88 atoms): 24 to 128 s each on 16 vCPUs (AMD EPYC).", "r²SCAN+rVV10 single point of a slab in our DFT code, 3 runs (32 to 88 atoms): 77 to 253 s each on 16 vCPUs (AMD EPYC, Intel Xeon)."]}